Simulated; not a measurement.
{"subject": "Diffusion of one Cu adatom on Mo(110) with Ir in a quarter of its top layer", "series": ["Adatoms on Mo(110) with Ir in a quarter of its top layer, in which the adatom changes", "Cu adatoms on Mo(110), with a solute in a quarter of its top layer, in which the solute changes"], "substrate": "The cell has Ir₄Mo₆₀ and one adatom, in 10.89 × 10.89 Å at 109°, and is 22.2 Å high. It was cut from the bcc crystal (a = 3.143 Å in r²SCAN+rVV10), with close-packed rows along x, and its lowest 32 atoms are held. The added element's arrangement is a chosen model, p(2×2), and wasn't compared with others, such as mixed, clustered or misfitted ones. The clean slab was relaxed in each semilocal method, also from one random shake, which found nothing lower by over 0.02 eV. No other reconstruction was tried, whatever the real face does.", "method": {"r²SCAN+rVV10": "Plane-wave PAW in the DFT code, with a cutoff of 570 eV (the middle of a smooth one), 3 × 3 k-points centred on Γ, Gaussian smearing of 0.15 eV extrapolated to zero, and a dipole correction. Sites and saddles were run without spin, unless a test of each found a lower magnetic state. Each site and saddle is converged to 0.03 eV/Å on DFT's own forces, and each saddle's DFT curvature along its path is negative or nearly zero, unless a doubt says otherwise. Forces had an SCF tolerance of 1e-6 eV an atom, which is looser than the default. Each energy had the default, and the program's search for lower electronic states.", "PBEsol": "Converged in the same way at its own lattice constant (-0.4%), with a cutoff of 420 eV. Its points began at r²SCAN+rVV10's, and it had no search of its own for other sites or paths.", "RPBE": "Converged in the same way at its own lattice constant (+1.0%), with a cutoff of 420 eV. Its points began at r²SCAN+rVV10's, and it had no search of its own for other sites or paths.", "search": "The learned potential PET-MAD-S v1.6.0 and then PET-OMat-S v1.0.0, corrected to this case's 20 r²SCAN+rVV10 points, proposed the structures. From 14 unlike places it found 2 sites and traced 5 paths between sites, and 6 exchanges with one surface atom, of which DFT followed the lowest if it came within about 0.6 eV of the hops. Every energy here is DFT's, but which sites a saddle joins, and the stability of each point in other directions, rest on that corrected potential. An exchange that DFT didn't follow can still end far below the adatom's lowest site.", "left_out": "The energies have no zero-point or thermal part, and no spin–orbit coupling. The cell is neutral, and the surface has no defects but those named."}, "known_errors": ["No measurement on a strained, capped, alloyed or partly covered metal was compared. Against 87 measured barriers on flat faces, mostly of metals, r²SCAN+rVV10's median error is 26% (0.08 eV), more often too high than too low, which misses our mark of 20%. Between cases that share an adatom or a substrate and differ by over 0.1 eV, it has the right order in 169 of 186 pairs, with a mean error of 47% of the mean difference. The measurements have errors too, and those of different laboratories sometimes differ severalfold. On the 67 that all three have, the median errors are 25% in r²SCAN+rVV10, 26% in PBEsol and 19% in RPBE.", "Against 26 measured adsorption energies of metal atoms, nearly all on metals, r²SCAN+rVV10's median error is 26% (0.53 eV; always guessing the measured median gives 15%), and it binds too strongly in 21. That misses our mark of 10%.", "A harder search from other starts, begun on another potential, was made for 24 random cases of this sort. It changed none of 31 barriers by over 0.03 eV, and 2 more had a value in only one of the searches. Rearranged structures are only met by chance, and it met one over 0.1 eV below the usual search's lowest in 1 of those cases. In one its lowest site was 1.6 eV (20%) higher.", "In 15 random cases on flat metals, two more layers with a finer k-mesh and more vacuum changed barriers by a mean of 0.01 eV (2% of their mean size) and at most 0.03 eV, and adsorption energies by a mean of 0.04 eV (1% or less of their mean size) and at most 0.14 eV. In 1 case the larger cell gave no barrier. In one more the two cells' lowest sites were unlike structures, 2.8 eV apart.", "In 11 random cases on flat metals, a wider cell changed barriers by a mean of 0.01 eV (3% of their mean size) and at most 0.07 eV, and adsorption energies by a mean of 0.04 eV (1% of their mean size) and at most 0.11 eV. In one more the two cells' lowest sites were unlike structures, 1.1 eV apart."], "meanings": "An adsorption energy is from the clean slab and the free atom, and is negative where the atom binds. A barrier for hopping is the highest saddle on the lowest route that was found from the adatom's lowest site to a copy of it, less that site's energy. A structure counts as rearranged, and not as a site, if an atom of the slab has left its place, or if the adatom lies over 2 Å below where it would touch the slab from above (by covalent radii).", "energies_eV": {"barrier for hopping, in the easiest direction": {"r²SCAN+rVV10": 0.462, "PBEsol": 0.445, "RPBE": 0.343}, "adsorption energy": {"r²SCAN+rVV10": -3.816, "PBEsol": -3.79, "RPBE": -2.956}}, "agreement_between_methods": ["The barrier for hopping spans 0.119 eV among these 3 methods, or 29% of their mean size.", "The adsorption energy spans 0.860 eV among these 3 methods, or 24% of their mean size.", "They agree on the sign of each energy that more than one of them gives."], "rates_per_second": {"about": "At 25, 100, 250 and 400 °C, for crossing one copy of that saddle from the site that its barrier counts from, by transition-state theory with no tunnelling or recrossing. Every method takes r²SCAN+rVV10's prefactors, which treat the adatom alone, on a held slab, as a quantum harmonic oscillator. The prefactors haven't been checked against measurements, and an error of 0.1 eV in a barrier changes a rate 49-fold at 25 °C and 5.6-fold at 400 °C.", "hopping, in the easiest direction": {"prefactor": "2.2e12, 2.2e12, 2.2e12, 2.2e12 (from vibrations of 1.9, 3.9 and 5.3 THz at the site, and 3.2 and 5.5 THz across the saddle)", "r²SCAN+rVV10": "3.5e4, 1.3e6, 7.9e7, 7.7e8", "PBEsol": "6.7e4, 2.2e6, 1.2e8, 1.0e9", "RPBE": "3.6e6, 5.2e7, 1.1e9, 6.0e9", "fastest_over_slowest": "1.0e2, 40, 14, 7.8"}}, "routes_in_r²SCAN+rVV10": {"barrier for hopping, in the easiest direction": "Routes of this height span the whole plane. On the corrected potential one of them has 2 moves, of 2.2 and 3.3 Å, and advances by (5.4, 0.0) Å."}, "sites_and_saddles_in_r²SCAN+rVV10": {"lowest site": {"place": "a long bridge (the lattice's own site)", "nearest_neighbours_A": "1 Ir at 2.45, 1 Mo at 2.51, 2 Mo at 2.78", "height_over_the_clean_slab's_outermost_atom_A": 1.7, "most_displaced_atom_of_the_slab": "Ir, by 0.16 Å", "adatom's_Bader_charge_e": -0.15, "adatom's_Hirshfeld_moment_muB": 0.0, "change_in_the_work_function_eV": -0.12, "atoms_around_the_adatom_A": "Cu 0.00 0.00 0.00; Ir 0.95 1.34 -1.82; Mo -1.02 -1.45 -1.78; Mo -1.89 1.16 -1.68; Mo 1.72 -1.40 -1.68; Mo -0.08 -0.11 -3.88; Mo -0.09 3.77 -1.70; Mo 3.58 1.17 -1.70"}, "saddle of the hop": {"energy_over_the_lowest_site_eV": 0.462, "place": "a short bridge", "nearest_neighbours_A": "1 Mo at 2.46, 1 Mo at 2.50", "height_over_the_clean_slab's_outermost_atom_A": 1.96, "most_displaced_atom_of_the_slab": "Mo, by 0.10 Å", "adatom's_Bader_charge_e": -0.19, "adatom's_Hirshfeld_moment_muB": 0.0, "change_in_the_work_function_eV": -0.22, "adatom's_rough_share_of_the_motion_along_the_path": 0.98, "atoms_around_the_adatom_A": "Cu 0.00 0.00 0.00; Mo 0.43 -1.27 -2.06; Mo -0.54 1.47 -1.96; Mo -2.29 -1.13 -1.92; Ir 2.19 1.37 -2.08; Mo 3.12 -1.15 -1.93; Ir -3.27 1.38 -2.09"}, "other site 1": {"energy_over_the_lowest_site_eV": 0.158, "place": "a threefold site", "nearest_neighbours_A": "2 Mo at 2.51, 1 Ir at 2.52", "height_over_the_clean_slab's_outermost_atom_A": 1.73, "most_displaced_atom_of_the_slab": "Mo, by 0.12 Å", "adatom's_Bader_charge_e": -0.14, "adatom's_Hirshfeld_moment_muB": 0.0, "change_in_the_work_function_eV": -0.14, "atoms_around_the_adatom_A": "Cu 0.00 0.00 0.00; Mo -1.48 -1.01 -1.76; Mo 0.46 1.74 -1.76; Ir 1.42 -1.00 -1.82; Mo -2.28 1.61 -1.78; Mo -0.45 0.32 -3.87; Mo 3.15 1.63 -1.82; Mo -0.49 -3.51 -1.82"}}, "clean_surface": {"work_function_eV": {"r²SCAN+rVV10": 4.73, "PBEsol": 4.71, "RPBE": 4.44}, "top_layer's_d_band_centre_from_the_Fermi_level_eV": {"r²SCAN+rVV10": {"Ir": -2.23, "Mo": -0.3}}}, "free_atom": {"moment_muB": {"r²SCAN+rVV10": 1.0, "PBEsol": 1.0, "RPBE": 1.0}}, "run_times": ["r²SCAN+rVV10 relaxation of a bulk metal in the DFT code (1 atoms): 9 s on 8 vCPUs (AMD EPYC).", "r²SCAN+rVV10 relaxation of a clean slab (64 atoms): 574 s on 16 vCPUs (AMD EPYC).", "search for sites and paths on the learned potential PET-MAD-S v1.6.0 (65 atoms): 412 s on 8 vCPUs (AMD EPYC).", "r²SCAN+rVV10 single points that steer the search in the DFT code, 4 runs (65 atoms): 97 to 600 s each on 16 vCPUs (AMD EPYC, AMD EPYC 9755, Intel Xeon).", "search for sites and paths on the learned potential PET-OMat-S v1.0.0, corrected to the DFT points so far, 2 runs (65 atoms): 218 to 430 s each on 8 vCPUs (AMD EPYC).", "r²SCAN+rVV10 points that settle a minimum, and its search for lower states, in the DFT code, 2 runs (65 atoms): 786 to 1,356 s each on 16 vCPUs (AMD EPYC, Intel Xeon).", "r²SCAN+rVV10 points that settle a saddle, and its search for lower states, in the DFT code (65 atoms): 982 s on 16 vCPUs (AMD EPYC).", "r²SCAN+rVV10 single point of a clean slab, with the search for lower states, in the DFT code (64 atoms): 1,378 s on 16 vCPUs (Intel Xeon).", "r²SCAN+rVV10 states of a free atom in the DFT code (1 atoms): 40 s on 8 vCPUs (AMD EPYC).", "r²SCAN+rVV10 single points for the adatom's vibrations in the DFT code, 2 runs (65 atoms): 337 to 602 s each on 16 vCPUs (Intel Xeon).", "PBEsol relaxation of a bulk metal in the DFT code (1 atoms): 7 s on 8 vCPUs (AMD EPYC).", "PBEsol relaxation of a clean slab, 2 runs (64 atoms): 46 to 212 s each on 16 vCPUs (AMD EPYC).", "PBEsol single point of a clean slab, with the search for lower states, in the DFT code (64 atoms): 248 s on 16 vCPUs (Intel Xeon).", "PBEsol states of a free atom in the DFT code (1 atoms): 11 s on 8 vCPUs (AMD EPYC).", "PBEsol points that settle a minimum, and its search for lower states, in the DFT code, 2 runs (65 atoms): 203 to 490 s each on 16 vCPUs (AMD EPYC, Intel Xeon).", "PBEsol points that settle a saddle, and its search for lower states, in the DFT code (65 atoms): 807 s on 16 vCPUs (Intel Xeon).", "RPBE relaxation of a bulk metal in the DFT code (1 atoms): 7 s on 8 vCPUs (AMD EPYC).", "RPBE relaxation of a clean slab, 2 runs (64 atoms): 26 to 262 s each on 16 vCPUs (AMD EPYC).", "RPBE single point of a clean slab, with the search for lower states, in the DFT code (64 atoms): 387 s on 16 vCPUs (AMD EPYC).", "RPBE states of a free atom in the DFT code (1 atoms): 11 s on 8 vCPUs (AMD EPYC).", "RPBE points that settle a minimum, and its search for lower states, in the DFT code, 2 runs (65 atoms): 313 to 339 s each on 16 vCPUs (AMD EPYC, Intel Xeon 6975P-C).", "RPBE points that settle a saddle, and its search for lower states, in the DFT code (65 atoms): 596 s on 16 vCPUs (Intel Xeon)."]}